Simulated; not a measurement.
{"formula": "SiC", "space_group": "P6_3mc", "property": "point defect", "of": {"defect": "Rh on C's site", "site": ["C", "2a", 0, 0, 0.1874]}, "method": {"name": "r²SCAN supercell at one k-point, searched from several starting structures in PBEsol, corrected for its size, and set against HSE06's band edges, with the energies of the states that are stable or nearly so from a larger supercell of 184 atoms", "program": "VASP 6.6.1, with our DFT code for the band edges and the permittivity, and pydefect 0.10.1 for the correction", "known_error": "Twenty-nine levels of Ti to Cu, nearly all in tetrahedral semiconductors, were 0.2 eV from measured ones on average, but both in gaps of over 3.5 eV were 0.8 too high; formation energies were 0.5 eV off for Schottky and Frenkel pairs, nearly all in halides, and a like calculation of neutral oxygen vacancies was 0.8 eV off; those tests had no larger supercell and no 4d or 5d guest."}, "notes": ["Where Rh has a partly filled d or f shell, its levels are less sure, since r²SCAN misplaces such a shell.", "The remaining notes are on the crystal's structure and ground state.", "A crystal with this formula and space group has been made, but this one began from another, predicted structure, and needn't have the same arrangement of atoms.", "The gap in r²SCAN is typically 20 to 30% too narrow, by our tests."], "caution": "Some of these results are doubtful; see the notes after them.", "structure": {"cell": {"a": 3.078, "c": 10.076}, "sites": [["Si", "2a", 0, 0, 0], ["Si", "2b", "1/3", "2/3", 0.2501], ["C", "2a", 0, 0, 0.1874], ["C", "2b", "1/3", "2/3", 0.4381]], "relaxed_in": "r²SCAN", "starting_structure": "a calculated one from the Alexandria database"}, "values": {"host_band_gap_eV": 3.14, "stable_charges": [1, 0, -1], "transition_levels": [{"charges": "+1/0", "above_valence_band_eV": 2.53, "below_conduction_band_eV": 0.61}, {"charges": "0/-1", "above_valence_band_eV": 2.73, "below_conduction_band_eV": 0.41}], "formation_energy_with_fermi_level_at_valence_band_top_eV": {"+1": 3.15, "0": 5.68, "-1": 8.41}, "formation_energy_with_fermi_level_in_mid_gap_eV": 4.72, "growth_for_these_energies": {"favours_the_defect": "most", "chemical_potentials_from_elements_at_0_K_eV": {"Rh": -1.09, "C": 0.0}, "in_equilibrium_with": ["solid RhSi from the Materials Project"]}, "unpaired_electrons": {"+1": 0, "0": 1, "-1": 0}, "capture_of_a_carrier": {"charge_before": 0, "captures": "hole", "zero_phonon_line_eV": 2.53, "relaxation_energy_eV": 0.97, "mean_phonon_energy_meV": 49, "huang_rhys_factor": null, "classical_barrier_to_nonradiative_capture_eV": 0.62, "emission_peak_if_radiative_eV": 1.56, "emission_width_at_300_K_eV": 0.6}}, "ground_state": {"method": "r²SCAN", "program": "our DFT code", "energy_above_hull_meV_per_atom": 0, "magnetic_order": "none"}, "notes_on_the_results": {"notes": ["Charges from +1 to −3 were calculated, in a supercell of 96 atoms whose images lie 10.1 Å apart. There, at one mean-value k-point, away from Γ, VASP relaxed 41 defect structures with PBEsol, and then, with r²SCAN, the best at each charge that the defect held. A relaxation stops, often at its first step in the second functional, once it is predicted to gain under 4 meV more in the first or 8 meV in the second, and that gain is counted. One that runs out of steps may have up to 50 meV left. The size correction (after Kumagai and Oba) uses a static permittivity of 9.8 to 10.4 by axis. Each of two sites of C had its own search through the charges. The numbers here are for the site C1, on which the defect costs least in r²SCAN, to within 0.05 eV, at a charge of 0.", "Aligned by the mean electrostatic potential, HSE06's valence-band top lies 0.49 eV below r²SCAN's, and its conduction-band bottom 0.04 eV above r²SCAN's, whose gap is 2.61 eV with the supercell's settings. Unless it is said below, a deep level stays put while those edges move, so its depth changes by that edge's shift.", "With r²SCAN, VASP also relaxed the states that are stable or nearly so in a larger supercell, of 184 atoms whose images lie 13.0 Å apart, and corrected them likewise. That changed their energies by −0.05 eV at +1, +0.02 eV at 0 and +0.06 eV at −1. The results include those changes, while the structures, the relaxation that follows a capture and any other state's energy are the first cell's. Counting from the valence-band top, the first cell alone gave (+1/0) at 2.46 eV; (0/−1) at 2.70 eV.", "At a charge of −1, it has 4 Si at 2.21 to 2.27 Å, where C had 4 Si at 1.89 Å, and lies 0.5 Å off the site, and one Si atom has moved 0.9 Å away from the defect's site. At a charge of 0, with one unpaired electron and 43% of the atoms' spin on one Si, it has 4 Si at 2.20 to 2.23 Å, where C had 4 Si at 1.89 Å, and lies 0.5 Å off the site, and one Si atom has moved 0.8 Å away from the defect's site. At a charge of +1, it has 4 Si at 2.21 to 2.27 Å, where C had 4 Si at 1.89 Å, and lies 0.5 Å off the site, and one Si atom has moved 0.9 Å away from the defect's site.", "At a charge of 0 the defect can capture a hole from the valence-band top, which frees 2.53 eV. The atoms then move, by 9.3 amu^½ Å in mass-weighted distance, and give 0.97 eV to phonons, so the emission peaks at 1.56 eV. Of that relaxation, 0.08 eV is the correction for the cell's size, mostly for the ions' polarisation beyond it. The motion and its forces are only those within the cell. By the forces that set off that motion, the phonons' mean energy is 49 meV, and so the Huang–Rhys factor is 20. That makes the band 0.52 eV wide at half its height in the cold, and 0.60 eV at 300 K. The two states' parabolas cross 0.62 eV up, which is the classical barrier to capture without light. Any error in HSE06's gap passes into these energies. Stiff modes rule the phonons' mean energy, and far softer ones the atoms' motion, so that Huang–Rhys factor can't be trusted. This isn't the light of a transition within Rh's own d or f shells, which wasn't calculated. In our tests in GaN, this method's emission peaks were 0.15 to 0.9 eV too low.", "The levels on the other site are only for information, and are from r²SCAN's energies in the first supercell, counted from HSE06's valence-band top. On C2 it costs 0.31 eV more in mid-gap, and has (+1/0) at 2.27 eV; (0/−1) unsettled at 2.78 eV.", "The supercell's shape and volume were held, and the strain around this Rh reaches its images, so the formation energies may be too high or too low.", "The charge 0 is stable by only 0.10 eV, which is within this method's error, so it may not be stable at all. Only the nearest neighbours are listed, so longer bonds may be left out. An element's sites are numbered in the order in which the structure lists them. HSE06 often makes so wide a gap too narrow, by a few tenths of an eV or, in the widest, by over 2 eV, so levels may lie further from one edge or both than is given, and one just inside the true gap may be missed. The edges' error also passes into the formation energies of charged states, and of those with a shallow or localised carrier.", "The functionals r²SCAN, HSE06 and DD-RSH-CAM agree that this defect can turn positive (a donor level) or negative (an acceptor level), and that it is stable at a charge of +1, 0 and −1. A level counts here however deep it is, and needn't dope the crystal. Of the levels that can be compared, (0/−1) differs most: r²SCAN, HSE06 and DD-RSH-CAM put it 87%, 83% and 83% of the way up their gaps, and differ by 4% of the gap. These results aren't independent: each hybrid starts from r²SCAN's structures and spins and tries no other charge, and r²SCAN takes HSE06's band edges.", "Across a series of dopants on C's site in this crystal, r²SCAN, HSE06 and DD-RSH-CAM mostly agree on the trend of the levels that all three give as values. Among 26 dopants, 612 pairs of those levels have the same charges and lie at least 5% of the gap apart in some functional, and all three put 551 of these pairs in the same order. That leaves out any level that one of them doesn't settle, on which they may agree less. On whether a dopant can turn positive, negative, both or neither anywhere in the gap, they agree for 20 of the 24 whose stable charges all three give."]}, "run_times": {"this_property": ["Our DFT code, r²SCAN single point (8 atoms, 192 k-points): 10 s on 4 vCPUs (Intel Xeon).", "Our DFT code, HSE06 single point with band energies (8 atoms, 192 k-points, bands at 2 k-points): 10 s on 16 vCPUs (Intel Xeon).", "Our DFT code, r²SCAN single point with band energies (8 atoms, 300 k-points, bands at 4 k-points): 7 s on 4 vCPUs (Intel Xeon).", "Our DFT code, r²SCAN DFPT Γ-point phonons, permittivity and Born charges with their ground state (8 atoms, 192 k-points, further k-points of its own for the field's response): 13 s on 16 vCPUs (Intel Xeon).", "pydefect, finite-size charge corrections, 50 runs: 1 to 6 s each on 4 vCPUs (AMD EPYC), summing to 1.7 min.", "Its runs, timed or not, include those on the perfect crystal, and any on an element, but not those behind its hull of competing phases."]}}